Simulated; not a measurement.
{"formula": "CoCu3Al4", "space_group": "P4/mmm", "property": "phonon-limited electrical resistivity", "method": {"name": "An attempt at harmonic phonons and their coupling to the electrons by linear response in r²SCAN, without spin–orbit coupling, and then at the Boltzmann equation, whose result our own script scales to the converged plasma energy", "program": "dft", "known_error": "In our tests it gave 0.35 to 1.6 times the measured resistivities of 37 compounds, and typically 0.85 times."}, "notes": ["The remaining notes are on the crystal's structure and ground state.", "r²SCAN puts the magnetic metals Cr, Fe and Co too low in energy beside many of their compounds, so one that has been made can seem unstable, most of all where that element is among its competing phases.", "r²SCAN can give a metal moments that are too large, or that the real one lacks, and can choose the wrong order."], "caution": "Some of these results are doubtful; see the notes after them.", "structure": {"cell": {"a": 2.915, "c": 11.791}, "sites": [["Co", "1a", 0, 0, 0], ["Cu", "1b", 0, 0, 0.5], ["Cu", "2g", 0, 0, 0.2444], ["Al", "2h", 0.5, 0.5, 0.1145], ["Al", "2h", 0.5, 0.5, 0.3708]], "relaxed_in": "r²SCAN", "starting_structure": "a calculated one from the Alexandria database"}, "values": {"resistivity_300K_microohm_cm": null}, "ground_state": {"method": "r²SCAN", "program": "dft", "energy_above_hull_meV_per_atom": 21, "magnetic_order": "antiferromagnetic"}, "notes_on_the_results": {"notes": ["No value is given. The ground state has moments, which a run in PBEsol didn't keep, and this calculation is of the crystal without them.", "The run's numbers follow all the same. They may be far off.", "The DFT code relaxed the crystal again in r²SCAN, where its volume is 0.4% smaller and its cell's proportions change by 3%. Linear response gave its harmonic phonons and their coupling to the electrons, on a mesh that stands for a supercell 12 Å wide. The electrons' smearing of 0.4 eV, with which the phonons were calculated, can hide a weak charge-density wave. For the sums over the Fermi surface, the phonons and their coupling were interpolated onto a much denser mesh.", "By the Boltzmann equation, phonons give a perfect crystal 10.4 μΩ cm at 300 K, as the inverse of its mean conductivity. It is 9.26 in the plane of a and b, and 13.8 along c.", "Carriers, in r²SCAN: a plasma energy of 5.28 eV, 0.35 states per eV per atom at the Fermi level, and a root mean square speed of 0.61 × 10⁶ m/s. The plasma energy is a root mean square over directions. It is 5.79 in the plane of a and b, and 4.07 along c. The density of states is averaged over much less than 0.1 eV, and a mean over that range differs from it.", "Scattering: λ = 0.23, and λ_tr = 0.30 with each collision counted by how much it turns the current. Half of λ_tr comes from phonons under 15.7 meV. The lifetime, by Drude's formula, is 16.9 fs.", "In μΩ cm, the resistivity is 1207 λ_tr over the square of the plasma energy in eV, times 0.94 for how fully 300 K excites the phonons, and times 0.85 for the rest: the current favours the states that scatter least, and the bands change within kT of the Fermi level. With only the temperature and the phonons' excitation changed, as in Ziman's formula, it rises by 0.374% per K at 300 K, and falls to 1.55 μΩ cm at 77 K, where that formula errs high. Half of the resistivity at 77 K comes from phonons under 12.9 meV.", "The mean free path, weighted by the current, is 18.6 nm. A square wire 8 nm wide along a, the best of three directions at right angles, would have 21.2 μΩ cm, if its walls scatter every electron diffusely. Wires in other directions may differ: in our two tests on cubic metals, they gave up to 7% more in NiAl, and about twice as much in ReO₃.", "By Drude's formula, the resistivity is scaled from the plasma energy on the Fermi surface's mesh to the converged one. The mean free path isn't scaled, and its change with the mesh isn't given. With an eighth of the points on the mesh for the Fermi surface, the resistivity comes out 2% lower, and changes by up to 3% along single directions, and the wire's differs by under 1%. The full mesh's density of states is within 3% of the converged one. The phonons' own mesh wasn't refined. At q = (0, 0, 0.5), q = (0.5, 0, 0.5) and q = (0.5, 0.5, 0.5) in the reciprocal axes of the cell that is given, where a distortion would double the primitive cell, the phonons are merely interpolated, so an instability there could be missed."]}, "run_times": {"this_property": ["r²SCAN single point, 2 runs (8 atoms): 5 s (98 k-points) and 10 s (864 k-points) on 4 vCPUs (Intel Xeon).", "r²SCAN relaxation (8 atoms, 392 k-points, 7 steps): 27 s on 4 vCPUs (Intel Xeon Platinum 8488C).", "r²SCAN DFPT electron–phonon coupling with its ground state, Boltzmann resistivity and Eliashberg equations (8 atoms, 432 k-points, 16-point q-mesh, 8,192-point fine k- and q-mesh): 11 min on 60 vCPUs (Intel Xeon).", "Together these used 11 vCPU-hours."]}}